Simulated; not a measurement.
{"formula": "C14H8Br2", "space_group": "P2_1", "property": "effective masses", "method": {"name": "r²SCAN+rVV10 without spin–orbit coupling or phonons, as the bare bands' conductivity masses, averaged over each edge's carriers at 300 K", "program": "The DFT code and BoltzTraP2 26.3.1"}, "notes": ["A carrier's mass is the harmonic mean over directions.", "The distance to the next band is the least at one k-point, among the states within 0.1 eV of the edge.", "Values are capped at 50 mₑ. A heavier mass is only rough, and the interpolation's noise can make it far too light.", "Coordinates of k are in the reciprocal axes of the conventional cell.", "The remaining notes are on the crystal's structure and ground state.", "In a crystal of molecules, the gap in r²SCAN+rVV10 was typically 35 to 45% narrower than by G₀W₀ in our tests."], "structure": {"cell": {"a": 6.815, "b": 3.886, "c": 20.286, "beta": 94.3}, "sites": [["C", "2a", -0.0031, -0.0016, 0.2842], ["C", "2a", 0.0071, 0.0803, 0.2149], ["C", "2a", 0.0134, 0.2459, 0.0796], ["C", "2a", 0.0371, 0.3422, 0.5812], ["C", "2a", 0.1341, 0.7671, 0.3877], ["C", "2a", 0.1471, 0.8309, 0.8866], ["C", "2a", 0.1557, 0.7472, 0.8194], ["C", "2a", 0.1531, 0.8401, 0.3222], ["C", "2a", 0.1772, 0.5816, 0.6847], ["C", "2a", 0.1702, 0.0739, 0.1136], ["C", "2a", 0.1709, 0.995, 0.1797], ["C", "2a", 0.1899, 0.5, 0.6176], ["C", "2a", 0.327, 0.8264, 0.7862], ["C", "2a", 0.3375, 0.7457, 0.7214], ["H", "2a", 0.0195, 0.3101, 0.0279], ["H", "2a", 0.0491, 0.2783, 0.5297], ["H", "2a", 0.2707, 0.9632, 0.912], ["H", "2a", 0.2892, 0.7776, 0.3007], ["H", "2a", 0.2962, 0.8618, 0.2036], ["H", "2a", 0.3235, 0.5635, 0.5944], ["H", "2a", 0.4483, 0.9524, 0.8143], ["H", "2a", 0.4675, 0.8061, 0.6957], ["Br", "2a", 0.3488, 0.5653, 0.4393], ["Br", "2a", 0.3835, 0.9321, 0.0649]], "relaxed_in": "r²SCAN+rVV10", "starting_structure": "a measured one from the Crystallography Open Database"}, "values": {"electron_mass_mₑ": 5.9, "electron_masses_by_direction_mₑ": {"along b": 2.7, "along a": 7.9, "normal to the ab plane": "over 50"}, "electron_density_of_states_mass_mₑ": 6.5, "effective_density_of_conduction_states_at_300_K_per_cm3": 4.2e+20, "conduction_bottom_at": "zone-boundary point k = (0.5, 0.5, −0.5)", "distance_to_the_next_conduction_band_eV": 0.0, "hole_mass_mₑ": 5.4, "hole_masses_by_direction_mₑ": {"along a": 2.0, "along b": 20, "normal to the ab plane": "over 50"}, "hole_density_of_states_mass_mₑ": 8.3, "effective_density_of_valence_states_at_300_K_per_cm3": 6e+20, "valence_top_at": "near k = (0, 0.38, 0)", "distance_to_the_next_valence_band_eV": 0.0}, "ground_state": {"method": "r²SCAN+rVV10", "program": "dft", "energy_above_hull_meV_per_atom": 154, "magnetic_order": "none"}, "notes_on_the_results": {"notes": ["Electrons, whose edge lies at the zone-boundary point k = (0.5, 0.5, −0.5): 2.68 mₑ along b, 7.88 along a and 87 normal to the ab plane, with a harmonic mean of 5.86. Their density-of-states mass, with all bands and valleys, is 6.50 mₑ. Two bands meet at the edge, to within 5 meV.", "Holes, whose edge lies at a point near k = (0, 0.38, 0): 2.01 mₑ along a, 20.4 along b and 99 normal to the ab plane, with a harmonic mean of 5.38. Their density-of-states mass, with all bands and valleys, is 8.33 mₑ. At the edge's own wavevector, the next band lies 0.02 eV lower. Among the states within 0.1 eV of the edge, that vertical distance falls to zero."], "on_the_method": {"known_error": "We have no test on crystals of molecules or on bands as narrow as its electrons' and holes', whose masses depend strongly on the functional, and whose real carriers often hop as small polarons."}}, "run_times": {"this_property": ["r²SCAN+rVV10 single point with band energies, 6 runs (48 atoms, 18 k-points): from 9 s (bands at 2 k-points) to 78 s (bands at 320 k-points) on 16 vCPUs (AMD EPYC), summing to 4.6 min.", "BoltzTraP2, band interpolation and Boltzmann transport (48 atoms, 6 bands, 332 irreducible k-points): 4 s on 4 vCPUs (AMD EPYC).", "Together these used 74 vCPU-minutes."]}}